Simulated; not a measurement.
{"formula": "C16H14Cu2I2N4S2", "space_group": "P2_1/c", "property": "orbital make-up of the electronic states", "method": {"name": "r²SCAN+rVV10, with Löwdin's projections of the states", "program": "our DFT code", "known_error": "In our tests on 61 crystals, our DFT code and VASP agreed within 0.05 eV on a centre and 1 point on a share nine times in ten, but another choice of orbitals often changes a share by 10 to 60% of itself, and typically moves a centre by 0.1 eV, or by 0.3 for an early metal's d and 0.7 for a metal's p."}, "notes": ["Our DFT code projects the states on free atoms' orbitals, made orthogonal by Löwdin's method, and our own script averages over energy, so counts and shares are approximate.", "A shell's centre is the mean energy of the middle 80% of its filled states, over all its element's atoms, and its marks are the means around their 10% and 90% points. Its count includes its share of the bonds, so a formally empty shell has one too.", "Energies are from the valence-band top, and states are counted down to −12 eV. A shell may have gaps between its marks, so its centre is a mean and needn't be a level. Weight in a distant band can pull a mark far out, and the centre too.", "The shares of the highest filled and the lowest empty state are means over any states that are degenerate with them. Those within 0.3 eV can differ, since a flatter band nearby can outweigh that state.", "The rest of the states lies in shells that aren't named, such as most elements' outer s, or in no orbital, as between the atoms. Most metals' empty p shells aren't projected on, so their neighbours' counts and shares take in part of that weight.", "These states are calculated without spin–orbit coupling, which would split I 5p.", "The remaining notes are on the crystal's structure and ground state.", "r²SCAN binds monovalent Cu in halides too weakly against divalent Cu and the metal, by 0.3 to 0.5 eV for each Cu atom in our tests against measurement. So it makes the real CuCl, CuBr and CuI unstable, and halides with less Cu too stable.", "r²SCAN+rVV10 puts Cu's and Ag's filled d levels too high, so such a compound's gap is typically 0.6 to 1.1 eV too narrow, and can close."], "caution": "Some of these results are doubtful; see the notes after them.", "structure": {"cell": {"a": 4.3, "b": 16.997, "c": 12.667, "beta": 93.12}, "sites": [["Cu", "4e", 0.2017, 0.0974, 0.4629], ["C", "4e", 0.089, 0.0221, 0.1027], ["C", "4e", 0.1124, 0.7487, 0.2578], ["C", "4e", 0.1209, 0.6312, 0.8515], ["C", "4e", 0.1231, 0.0387, 0.9157], ["C", "4e", 0.1413, 0.239, 0.5909], ["C", "4e", 0.2189, 0.6744, 0.7672], ["C", "4e", 0.2146, 0.0617, 0.0184], ["C", "4e", 0.4553, 0.1243, 0.0389], ["N", "4e", 0.0665, 0.1621, 0.578], ["N", "4e", 0.0639, 0.2159, 0.1706], ["H", "4e", 0.1717, 0.7115, 0.1922], ["H", "4e", 0.1549, 0.0402, 0.1829], ["H", "4e", 0.1889, 0.5704, 0.8641], ["H", "4e", 0.2213, 0.0677, 0.8489], ["H", "4e", 0.3681, 0.6486, 0.7105], ["H", "4e", 0.3359, 0.6108, 0.5029], ["H", "4e", 0.5222, 0.1293, 0.1228], ["S", "4e", 0.3595, 0.223, 0.9903], ["I", "4e", 0.335, 0.5538, 0.1326]], "relaxed_in": "r²SCAN+rVV10", "starting_structure": "a measured one from the Crystallography Open Database"}, "values": {"filled_shells": {"Cu 3d": {"electrons_per_atom": 9.8, "centre_eV": -1.31, "lower_mark_eV": -2.9, "upper_mark_eV": -0.6}, "C 2p": {"electrons_per_atom": 2.6, "centre_eV": -6.19, "lower_mark_eV": -9.9, "upper_mark_eV": -2.7}, "N 2p": {"electrons_per_atom": 3.3, "centre_eV": -5.35, "lower_mark_eV": -9.2, "upper_mark_eV": -2.3}, "H 1s": {"electrons_per_atom": 0.6, "centre_eV": -6.9, "lower_mark_eV": -10.2, "upper_mark_eV": -4.1}, "S 3p": {"electrons_per_atom": 3.9, "centre_eV": -4.0, "lower_mark_eV": -7.7, "upper_mark_eV": -1.7}, "I 5p": {"electrons_per_atom": 5.5, "centre_eV": -2.7, "lower_mark_eV": -4.1, "upper_mark_eV": -0.7}}, "shares_within_0.3_eV_of_the_valence_band_top_percent": {"Cu 3d": 58, "I 5p": 27, "N 2p": 6, "C 2p": 3, "the rest": 5}, "shares_within_0.3_eV_of_the_conduction_band_bottom_percent": {"C 2p": 59, "N 2p": 30, "Cu 3d": 3, "I 5p": 1, "the rest": 6}, "shares_of_the_highest_filled_state_percent": {"Cu 3d": 55, "I 5p": 33, "N 2p": 5, "C 2p": 3, "the rest": 4}, "shares_of_the_lowest_empty_state_percent": {"C 2p": 59, "N 2p": 30, "Cu 3d": 4, "I 5p": 1, "the rest": 6}}, "ground_state": {"method": "r²SCAN+rVV10", "program": "our DFT code", "energy_above_hull_meV_per_atom": 251, "magnetic_order": "none"}, "notes_on_the_results": {"notes": ["What a shell has below the lowest energy that is counted, as in the 2s bands of N, O and F, is left out, so its count can be short. That limit may run through a band here, so the marks and centres of H 1s may depend on it."]}, "run_times": {"this_property": ["Our DFT code, r²SCAN+rVV10 single point with density of states (80 atoms, 54 k-points, 260-point k-mesh for the density of states): 8.8 min on 16 vCPUs (Intel Xeon)."]}}